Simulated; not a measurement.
{"formula": "CoAs3", "space_group": "Im-3", "property": "the optical frequencies, with the atoms that move in each", "method": {"name": "lattice dynamics at Γ, starting from the crystal as relaxed in r²SCAN0", "program": "our DFT code", "run_in": "r²SCAN0", "as_run": ["Our DFT code calculated the vibrations at Γ by perturbation theory in r²SCAN0, for the relaxed crystal. The force constants come from a coarser k-mesh than usual, on which soft polar vibrations come out too soft."], "in_general": "The harmonic frequencies at the zone centre of the primitive cell are calculated in the ground state's own method and magnetic order, for a metal or an insulator. They leave out the longitudinal shift, anharmonicity and the rest of the zone, so they can't show that a crystal is stable. Against 15 or more crystals' measurements, r²SCAN's and HSE06's highest frequency was typically 2 or 3% off, more if soft. Our DFT code gives the force constants, or VASP the forces on displaced atoms, from which our own scripts take them. The scripts impose the crystal's symmetry and the acoustic sum rule, and find the modes."}, "values": {"lowest_optical_vibration_at_Γ_in_cm⁻¹": 132, "highest_vibration_at_Γ_without_the_longitudinal_shift_in_cm⁻¹": 343}, "structure": {"cell": {"a": 8.146}, "sites": [["Co", "8c", 0.25, 0.25, 0.25], ["As", "24g", 0, 0.1493, 0.3437]], "relaxed_in": "r²SCAN0", "starting_structure": "a measured one from the Crystallography Open Database"}, "notes_on_the_results": {"notes": ["Our DFT code calculated the vibrations at Γ by perturbation theory in r²SCAN0, for the relaxed crystal. The force constants come from a coarser k-mesh than usual, on which soft polar vibrations come out too soft.", "Optical vibrations at Γ in cm⁻¹, each with the element that has the largest share of its kinetic energy: 132 (×3, 98% As), 139 (×3, 100% As), 175 (×3, 87% As), 176 (64% As), 186 (×3, 100% As), 195 (×2, 61% As), 222 (×2, 100% As), 226 (×3, 88% As), 232 (×3, 100% As), 241 (100% As), 252 (×3, 100% As), 261 (×3, 55% As), 282 (100% As), 295 (×2, 100% As), 312 (×3, 78% Co), 327 (×3, 55% Co), 330 (64% Co), 339 (×2, 61% Co), 343 (×3, 73% Co). In a polar crystal these are the transverse frequencies.", "Each element's frequency in cm⁻¹, if one of its atoms moved in every primitive cell, all in step, with the other atoms held, as a root mean square over sites and directions: Co 294 and As 224. The root mean square of all the frequencies at Γ, with the three acoustic ones as zero, is 243 cm⁻¹."]}, "run_times": {"this_calculation": ["Our DFT code, r²SCAN0 DFPT Γ-point phonons with their ground state (16 atoms, 3×3×3 k-mesh): 27 min on 16 vCPUs (Intel Xeon)."]}}